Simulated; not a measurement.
{"material": "amorphous Al₆₆B₂₃Si₁₁ oxide", "family": "silicate glasses and oxynitrides", "design": {"base": "Al", "second": "Si", "second_percent": 11, "third": "B", "third_percent": 23, "fourth": null, "fourth_percent": 0, "nitrogen": 0}, "nominal_atomic_percent": {"Al": 25.83, "B": 9.0, "O": 60.86, "Si": 4.31}, "method": "One cell of this glass, which learned potentials quenched from the melt and DFT then relaxed. One cell's values scatter about the glass's. Springs kept the hot anions from pairing. So fast a quench leaves more disorder than a real glass has, and the composition may really crystallise or unmix. VASP then calculated the cells in r²SCAN+rVV10 at one k-point, without spin. A cell counts as relaxed if no force is over 0.15 eV/Å. A learned potential proposes how the ions follow a strain or a field, and directions in which it slides are pinned. That can leave one cell's modulus a fifth too high. The moduli are Voigt's averages, an upper bound. Neighbours are counted within 1.32 times the cation's usual distance to its three nearest anions, and their means are over the cations. The mean bond length averages each kind of bond's median. The formation energy is from the elements' crystals and molecules, whose runs had their own cutoff and k-meshes, with no correction. The electrons' responses are plain r²SCAN's. The spectrum is of independent electrons on a finer mesh, with the empty bands raised by HSE06's shift. Tauc's line is fitted where α is 30,000 to 200,000 per cm, and no gap is given where it ends well below the cells' lowest transitions. The index is at 633 nm, from ε∞ in a finite field, with that spectrum's dispersion.", "check_against_measurements": {"summary": "Against measurements on dense films and bulk glasses of oxides and oxynitrides, this method's mean error, and its root-mean-square error in a change, were: density 1% low and 5% (45 cases); Young's modulus 18% low and 21% (29 cases); index 1% high and 3% (34 cases); dielectric constant κ 3% low and 37% (76 cases); Tauc gap 13% low and 23% (31 cases, and 1 with no value). Over amorphous materials of all sorts, they were 1% high and 2% for 50 bond lengths, and 1% high and 13% for 53 coordination numbers. No formation energy or thermal conductivity was compared.", "properties": {"density": {"bar": "met", "least_change_taken_as_resolved": "12%"}, "Young's modulus": {"bar": "missed, with an error in a change of 21% (23% among films), against a bar of 11% and 64% for predicting no change", "least_change_taken_as_resolved": "26%"}, "refractive index": {"bar": "missed, with an error in a change of 4.1% among films, against a bar of 3.5% and 19% for predicting no change", "least_change_taken_as_resolved": "7%"}, "dielectric constant κ": {"bar": "missed, with an error in a change of 37% (45% among films), against a bar of 15% and 90% for predicting no change", "least_change_taken_as_resolved": "57%"}, "Tauc gap": {"bar": "missed, with an error in a change of 23%, against a bar of 9% and 39% for predicting no change", "least_change_taken_as_resolved": "26%"}, "mean bond length": {"bar": "missed, with an error in a change of 2.7% among films, against a bar of 2% and 22% for predicting no change", "least_change_taken_as_resolved": "4%"}, "mean coordination number": {"bar": "missed, with an error in a change of 13% (15% among films), against a bar of 10% and 69% for predicting no change", "least_change_taken_as_resolved": "17%"}}}, "atoms_in_the_cell": {"Al": 25, "B": 9, "O": 59, "Si": 4}, "density_g_per_cm3": 2.811, "youngs_modulus_gpa": 120.861, "mean_coordination": 4.132, "mean_bond_length_angstrom": 1.708, "formation_energy_ev_per_atom": -3.021, "bulk_modulus_gpa": 96.535, "shear_modulus_gpa": 46.797, "failures": [], "structure_from_the_learned_potential": {"cubic_cell_side_angstrom": 10.264, "positions_angstrom": {"Al": [[5.295, 2.31, 6.896], [4.711, 7.49, 3.185], [3.253, 9.271, 5.172], [6.364, 6.096, 5.491], [8.011, 8.937, 5.562], [10.236, 8.721, 4.041], [7.555, 1.63, 4.777], [7.035, 9.438, 2.724], [9.693, 0.069, 9.639], [5.452, 5.087, 2.244], [6.131, 1.628, 1.766], [1.941, 7.058, 9.192], [3.977, 5.297, 7.766], [4.874, 6.469, 10.141], [3.945, 3.508, 0.168], [6.743, 9.007, 10.227], [0.634, 1.175, 2.313], [6.692, 2.873, 9.641], [7.525, 0.528, 7.905], [5.655, 7.792, 7.514], [1.446, 1.174, 4.995], [2.746, 3.612, 6.004], [2.324, 4.214, 2.774], [4.974, 2.877, 3.902], [1.113, 6.253, 6.191]], "B": [[4.852, 9.967, 7.068], [9.448, 2.715, 8.403], [7.453, 5.337, 10.143], [1.056, 8.09, 1.224], [1.919, 7.147, 3.635], [3.347, 0.977, 2.95], [8.576, 2.92, 1.539], [9.899, 3.083, 3.647], [9.255, 5.033, 2.438]], "O": [[8.648, 4.277, 1.455], [10.216, 0.473, 0.917], [9.151, 6.38, 2.361], [2.502, 3.143, 9.586], [9.834, 4.488, 3.509], [3.055, 0.534, 4.264], [8.05, 9.63, 9.218], [0.552, 9.722, 8.471], [10.17, 3.263, 9.396], [5.56, 6.024, 3.872], [5.281, 2.394, 0.297], [2.161, 5.867, 3.281], [6.431, 5.539, 0.807], [4.34, 8.793, 6.513], [7.367, 4.377, 9.224], [4.598, 4.815, 9.419], [5.962, 9.684, 7.825], [9.334, 2.315, 2.513], [3.402, 3.577, 4.309], [1.221, 7.491, 7.51], [4.214, 3.618, 7.036], [7.567, 8.228, 1.377], [4.325, 0.87, 6.778], [7.7, 2.226, 0.764], [8.899, 3.301, 7.323], [5.945, 7.683, 9.334], [6.959, 7.705, 6.173], [3.862, 4.217, 1.8], [10.098, 5.17, 6.058], [5.669, 8.837, 3.619], [7.706, 0.367, 6.078], [4.559, 6.783, 1.602], [1.194, 3.93, 1.406], [5.267, 6.148, 6.888], [4.626, 1.468, 2.841], [1.086, 8.086, 2.626], [6.015, 2.409, 5.278], [8.416, 6.321, 10.018], [2.521, 5.298, 6.577], [9.689, 8.82, 6.096], [6.159, 3.493, 2.77], [1.775, 9.755, 6.071], [0.994, 2.582, 3.698], [8.992, 2.793, 4.862], [9.04, 1.403, 8.559], [3.622, 6.882, 8.748], [8.442, 8.801, 3.854], [2.099, 7.985, 0.414], [6.507, 1.989, 8.124], [1.003, 7.363, 4.775], [6.19, 10.18, 1.142], [1.253, 5.516, 9.505], [0.388, 0.182, 3.886], [3.174, 7.928, 4.001], [2.411, 1.09, 2.033], [7.196, 0.921, 3.225], [10.063, 8.105, 0.615], [7.523, 4.849, 5.615], [1.642, 2.336, 6.237]], "Si": [[1.215, 3.998, 10.044], [8.903, 4.151, 5.973], [0.714, 9.018, 7.084], [8.786, 7.219, 1.029]]}}, "structure_relaxed_by_dft": {"cubic_cell_side_angstrom": 10.259, "positions_angstrom": {"Al": [[5.295, 2.313, 6.895], [4.707, 7.483, 3.186], [3.26, 9.26, 5.17], [6.363, 6.097, 5.486], [8.01, 8.932, 5.556], [10.236, 8.725, 4.039], [7.552, 1.628, 4.776], [7.028, 9.439, 2.722], [9.687, 0.066, 9.639], [5.442, 5.083, 2.239], [6.124, 1.631, 1.769], [1.951, 7.062, 9.179], [3.977, 5.297, 7.76], [4.869, 6.464, 10.139], [3.934, 3.498, 0.164], [6.732, 9.008, 10.223], [0.637, 1.17, 2.313], [6.686, 2.861, 9.636], [7.524, 0.522, 7.901], [5.654, 7.783, 7.518], [1.456, 1.171, 4.997], [2.738, 3.613, 6.008], [2.315, 4.204, 2.779], [4.976, 2.88, 3.906], [1.115, 6.254, 6.191]], "B": [[4.848, 9.964, 7.071], [9.439, 2.719, 8.394], [7.45, 5.334, 10.137], [1.063, 8.104, 1.218], [1.914, 7.14, 3.633], [3.349, 0.967, 2.945], [8.578, 2.913, 1.532], [9.899, 3.079, 3.646], [9.257, 5.034, 2.431]], "O": [[8.647, 4.273, 1.448], [10.207, 0.472, 0.922], [9.158, 6.383, 2.352], [2.49, 3.129, 9.582], [9.817, 4.484, 3.514], [3.054, 0.523, 4.263], [8.046, 9.625, 9.22], [0.558, 9.73, 8.474], [10.154, 3.281, 9.386], [5.556, 6.019, 3.87], [5.275, 2.392, 0.296], [2.147, 5.854, 3.286], [6.423, 5.538, 0.805], [4.339, 8.78, 6.515], [7.363, 4.367, 9.222], [4.584, 4.81, 9.417], [5.965, 9.676, 7.825], [9.338, 2.311, 2.511], [3.405, 3.573, 4.318], [1.22, 7.492, 7.509], [4.206, 3.614, 7.043], [7.56, 8.228, 1.379], [4.324, 0.874, 6.774], [7.693, 2.219, 0.76], [8.879, 3.301, 7.315], [5.949, 7.674, 9.334], [6.957, 7.7, 6.17], [3.854, 4.203, 1.8], [10.119, 5.145, 6.05], [5.666, 8.831, 3.625], [7.705, 0.368, 6.072], [4.545, 6.775, 1.606], [1.182, 3.942, 1.407], [5.271, 6.138, 6.882], [4.625, 1.473, 2.846], [1.089, 8.093, 2.624], [6.018, 2.411, 5.281], [8.415, 6.321, 10.012], [2.527, 5.302, 6.577], [9.683, 8.827, 6.102], [6.156, 3.489, 2.763], [1.783, 9.747, 6.071], [1.01, 2.589, 3.687], [8.994, 2.78, 4.862], [9.034, 1.402, 8.556], [3.632, 6.885, 8.738], [8.443, 8.804, 3.848], [2.103, 7.999, 0.402], [6.5, 1.978, 8.122], [0.99, 7.359, 4.773], [6.182, 10.178, 1.144], [1.268, 5.52, 9.498], [0.391, 0.191, 3.891], [3.171, 7.917, 4.003], [2.408, 1.072, 2.029], [7.189, 0.923, 3.224], [10.058, 8.118, 0.612], [7.53, 4.857, 5.595], [1.623, 2.342, 6.237]], "Si": [[1.209, 4.0, 10.039], [8.904, 4.148, 5.963], [0.715, 9.022, 7.087], [8.784, 7.227, 1.025]]}}, "run_times": ["melt and quench on the learned potential PET-MAD-S 1.6 (with VASP's single points, to correct its pressure), 6 runs (97 to 100 atoms): 3,723 to 9,417 s each on 4 vCPUs (AMD EPYC).", "r²SCAN+rVV10 relaxation in VASP, 6 runs (97 to 100 atoms): 169 to 481 s each on 16 vCPUs (AMD EPYC, Intel Xeon).", "r²SCAN response to a field in VASP, 4 runs (97 to 100 atoms): 438 to 775 s each on 16 vCPUs (AMD EPYC, Intel Xeon).", "r²SCAN+rVV10 force constants in VASP, 4 runs (97 to 100 atoms): 505 to 705 s each on 16 vCPUs (AMD EPYC).", "r²SCAN+rVV10 elastic constants in VASP, 6 runs (97 to 100 atoms): 574 to 903 s each on 16 vCPUs (AMD EPYC, Intel Xeon).", "HSE06 levels in VASP, 4 runs (97 to 100 atoms): 73 to 138 s each on 16 vCPUs (AMD EPYC, Intel Xeon).", "r²SCAN optical spectrum in VASP, 4 runs (97 to 100 atoms): 297 to 436 s each on 16 vCPUs (AMD EPYC, Intel Xeon)."]}